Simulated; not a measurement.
{"formula": "K2ZrBr2Cl4", "space_group": "C2/m", "property": "orbital make-up of the electronic states", "method": {"name": "r²SCAN+rVV10, with Löwdin's projections of the states", "program": "our DFT code", "known_error": "In our tests on 61 crystals, our DFT code and VASP agreed within 0.05 eV on a centre and 1 point on a share nine times in ten, but another choice of orbitals often changes a share by 10 to 60% of itself, and typically moves a centre by 0.1 eV, or by 0.3 for an early metal's d and 0.7 for a metal's p."}, "notes": ["Our DFT code projects the states on free atoms' orbitals, made orthogonal by Löwdin's method, and our own script averages over energy, so counts and shares are approximate.", "A shell's centre is the mean energy of the middle 80% of its filled states, over all its element's atoms, and its marks are the means around their 10% and 90% points. Its count includes its share of the bonds, so a formally empty shell has one too.", "Energies are from the valence-band top, and states are counted down to −17 eV. A shell may have gaps between its marks, so its centre is a mean and needn't be a level. Weight in a distant band can pull a mark far out, and the centre too.", "The shares of the highest filled and the lowest empty state are means over any states that are degenerate with them. Those within 0.3 eV can differ, since a flatter band nearby can outweigh that state.", "The rest of the states lies in shells that aren't named, such as most elements' outer s, or in no orbital, as between the atoms. Most metals' empty p shells aren't projected on, so their neighbours' counts and shares take in part of that weight.", "These states are calculated without spin–orbit coupling, which would split Br 4p.", "The remaining notes are on the crystal's structure and ground state.", "The gap of a halide in r²SCAN+rVV10 is typically 25 to 35% too narrow, by our tests."], "values": {"filled_shells": {"K 3p": {"electrons_per_atom": 6.0, "centre_eV": -11.62, "lower_mark_eV": -11.7, "upper_mark_eV": -11.6}, "Zr 4d": {"electrons_per_atom": 2.4, "centre_eV": null, "lower_mark_eV": null, "upper_mark_eV": -1.6}, "Br 4p": {"electrons_per_atom": 5.5, "centre_eV": -0.88, "lower_mark_eV": -2.3, "upper_mark_eV": -0.1}, "Cl 3p": {"electrons_per_atom": 5.5, "centre_eV": -1.58, "lower_mark_eV": -2.8, "upper_mark_eV": -0.4}}, "shares_within_0.3_eV_of_the_valence_band_top_percent": {"Br 4p": 64, "Cl 3p": 35, "Zr 4d": 1, "the rest": 1}, "shares_within_0.3_eV_of_the_conduction_band_bottom_percent": {"Zr 4d": 78, "Cl 3p": 11, "Br 4p": 6, "the rest": 5}, "shares_of_the_highest_filled_state_percent": {"Br 4p": 63, "Cl 3p": 36, "the rest": 1}, "shares_of_the_lowest_empty_state_percent": {"Zr 4d": 81, "Cl 3p": 7, "Br 4p": 5, "the rest": 7}}, "structure": {"cell": {"a": 12.543, "b": 7.05, "c": 7.221, "beta": 125.03}, "sites": [["K", "4i", 0.2465, 0, 0.7728], ["Zr", "2a", 0, 0, 0], ["Br", "4i", 0.2514, 0, 0.3231], ["Cl", "8j", 0.036, 0.2457, 0.798]], "relaxed_in": "r²SCAN+rVV10", "starting_structure": "a calculated one, made by putting other elements into a structure from the Materials Project or the Crystallography Open Database and relaxing it with the learned potential PET-OMat"}, "ground_state": {"method": "r²SCAN+rVV10", "program": "our DFT code", "energy_above_hull_meV_per_atom": 7, "magnetic_order": "none"}, "notes_on_the_results": {"notes": ["Part of Zr 4d lies far down, among the s bands, which pull its lower mark down to −11.2 eV, and can pull its centre too, which comes out at −2.93 eV, so neither is given as a value.", "The highest energy at which K 3p holds most of the states is −11.54 eV, and the next band begins 8.20 eV above that."]}, "run_times": {"this_property": ["Our DFT code, r²SCAN+rVV10 single point with density of states (9 atoms, 5×5×5 k-mesh, 10×10×10 k-mesh for the density of states): 31 s on 16 vCPUs (Intel Xeon)."]}}